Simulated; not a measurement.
{"formula": "C10H6Cl4GaNSe2", "space_group": "P-1", "property": "Bader charges", "method": {"name": "r²SCAN+rVV10, with Bader's analysis of the density", "program": "our DFT code", "known_error": "In our tests on over 100 crystals, our DFT code's and VASP's mean charges of an element differed by 0.01 e in the median, and by about 0.3 e at most, in perchlorates, where our DFT code's match a calculation with all the electrons."}, "notes": ["Sites are numbered by element in the order of the structure's list, and are given only where an element's atoms differ by 0.05 e or more.", "A Bader charge is not an oxidation state: in a salt it's usually smaller, and in an alloy it also counts how the atoms share the space.", "Our own script averages the atoms' charges, and gives any maximum of the density on a bond between two like atoms of a non-metal or metalloid to those atoms."], "caution": "The crystal's structure or ground state is in some doubt; see the notes after the results.", "values": {"mean_charges_e": {"N": -1.15, "H": 0.09, "Ga": 1.64, "C": 0.02, "Se": 0.61, "Cl": -0.62}, "charges_of_unlike_sites_e": {"C1": -0.29, "C2": 0.61, "C3": -0.03, "C4": 0.03, "C5": -0.01, "C6": -0.01, "C7": -0.01, "C8": -0.02, "C9": -0.04, "C10": -0.04, "Se1": 0.42, "Se2": 0.8}, "mean_basin_volumes_Å3": {"N": 14.7, "H": 6.3, "Ga": 10.7, "C": 10.3, "Se": 26.3, "Cl": 33.1}}, "structure": {"cell": {"a": 7.485, "b": 9.76, "c": 10.176, "alpha": 100.22, "beta": 104.69, "gamma": 94.38}, "sites": [["N", "2i", 0.0676, 0.3714, 0.4894], ["H", "2i", 0.0676, 0.8969, 0.1907], ["H", "2i", 0.2052, 0.6827, 0.2299], ["H", "2i", 0.2668, 0.326, 0.7233], ["H", "2i", 0.3878, 0.6667, 0.465], ["H", "2i", 0.3953, 0.1047, 0.7549], ["H", "2i", 0.438, 0.8674, 0.6615], ["Ga", "2i", 0.3769, 0.2928, 0.091], ["C", "2i", 0.1037, 0.1359, 0.3874], ["C", "2i", 0.136, 0.2518, 0.503], ["C", "2i", 0.1495, 0.8919, 0.2938], ["C", "2i", 0.1767, 0.0083, 0.4043], ["C", "2i", 0.2251, 0.771, 0.3156], ["C", "2i", 0.2433, 0.2375, 0.6374], ["C", "2i", 0.2823, -0.001, 0.54], ["C", "2i", 0.3125, 0.1155, 0.6538], ["C", "2i", 0.3285, 0.7621, 0.4486], ["C", "2i", 0.3562, 0.874, 0.5589], ["Se", "2i", 0.0384, 0.8359, 0.7804], ["Se", "2i", 0.0691, 0.6122, 0.6741], ["Cl", "2i", 0.1239, 0.3562, 0.974], ["Cl", "2i", 0.3244, 0.0673, 0.0864], ["Cl", "2i", 0.3833, 0.677, 0.9907], ["Cl", "2i", 0.4412, 0.4148, 0.3039]], "relaxed_in": "r²SCAN+rVV10", "starting_structure": "a measured one from the Crystallography Open Database"}, "ground_state": {"method": "r²SCAN+rVV10", "program": "our DFT code", "energy_above_hull_meV_per_atom": 221, "magnetic_order": "none"}, "notes_on_the_results": {"notes": ["The remaining notes are on the crystal's structure and ground state.", "Its volume ends 6% smaller than in the measured structure from which it began. The calculation leaves out thermal and zero-point expansion.", "In our tests on crystals of molecules, so narrow a gap in r²SCAN+rVV10 was typically 25 to 40% narrower than HSE06's, which may itself be too narrow."]}, "run_times": {"this_property": ["Our DFT code, r²SCAN+rVV10 single point with Bader charges (48 atoms, 60 k-points): 35 s on 16 vCPUs (AMD EPYC)."]}}